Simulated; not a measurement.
{"formula": "Sc3NbRu4", "space_group": "I4/mmm", "property": "Mössbauer parameters", "of": {"nucleus": "99Ru"}, "method": {"name": "r²SCAN", "program": "dft", "known_error": "In our tests its isomer shifts missed 11 measured ones by 0.06 mm/s on average, of a range of 1.9."}, "notes": ["The parameters are for atoms at rest. Velocities are for the γ ray of 89.4 keV. The coupling is eQVzz, for the excited level's tabulated quadrupole moment Q of +231 mb (Stone, IAEA, INDC(NDS)-0833, 2021).", "The isomer shift is against Ru metal, from the density at the nucleus by a straight line that is fitted to the measured shifts of 11 sites. Four of those are complex ions, which we calculated in salts of our own choice. We haven't compared this nucleus's calculated couplings with measured ones."], "values": {"sites": {"Ru": {"isomer_shift_mm_per_s": -0.07, "quadrupole_coupling_mm_per_s": 0.01, "Vzz_1e21_V_per_m2": 0.159, "asymmetry": 0.11, "Vzz_axis": "at right angles to c"}}}, "structure": {"cell": {"a": 4.494, "c": 12.742}, "sites": [["Sc", "2a", 0, 0, 0], ["Sc", "4e", 0, 0, 0.2487], ["Nb", "2b", 0, 0, 0.5], ["Ru", "8g", 0, 0.5, 0.1207]], "relaxed_in": "r²SCAN", "starting_structure": "a calculated one from the Alexandria database"}, "ground_state": {"method": "r²SCAN", "program": "dft", "energy_above_hull_meV_per_atom": 0, "magnetic_order": "none"}, "notes_on_the_results": {"notes": ["By Löwdin's projections, Ru's d orbitals hold 7.51 electrons, and dxy + dx²−y² − (dxz + dyz)/2 − dz² is −0.08, with z along the axis of Vzz. These counts move charge from anions to cations, so they compare only between sites with like neighbours, and to about 0.03 electron. A positive imbalance makes Vzz more positive, but uneven p orbitals, which aren't counted, often outweigh it."]}, "run_times": {"this_property": ["r²SCAN single point with electric field gradients (8 atoms, 3,087 k-points): 13 s on 16 vCPUs (AMD EPYC).", "r²SCAN single point with electric field gradients (8 atoms, 1,600 k-points): 19 s on 4 vCPUs (AMD EPYC).", "r²SCAN single point (8 atoms, 800 k-points): 14 s on 4 vCPUs (AMD EPYC).", "Together these used 5.7 vCPU-minutes."]}}